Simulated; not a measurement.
{"formula": "In3SbS6", "space_group": "P2_1/m", "property": "relaxed structure and formation energy", "method": {"name": "r²SCAN+rVV10", "program": "dft", "known_error": "On compounds with a large volume per atom in our tests, it missed measured formation enthalpies by 0.06 eV per atom and volumes by 1.7% on average. Its competing phases and elements may have used any of our builds. Put on one zero, their energies agreed within 0.13 meV per atom in nine of ten, but about one magnetic run in fifty ended in another state."}, "notes": ["The values with spin–orbit coupling rest on a further run, with no atom moved. All the others leave it out.", "The hull is built from a list of measured and predicted phases of these elements, in the same method. Most of those were relaxed by a learned potential and then loosely by DFT, which in a few left the potential's cell as it was.", "A label such as In1 counts that element's sites, in the structure's order.", "The formation energy is relative to fcc In, rhombohedral Sb and orthorhombic S₈.", "Our list of phases has no other structure of this formula, so none was compared.", "The gap in r²SCAN+rVV10 is typically 20 to 30% too narrow, by our tests."], "caution": "Some of these results are doubtful; see the notes after them.", "structure": {"cell": {"a": 12.274, "b": 3.861, "c": 10.661, "beta": 114.55}, "sites": [["In", "2e", 0.0306, 0.25, 0.152], ["In", "2e", 0.3671, 0.25, 0.8963], ["In", "2e", 0.788, 0.25, 0.5088], ["Sb", "2e", 0.4086, 0.25, 0.3196], ["S", "2e", 0.0656, 0.25, 0.4003], ["S", "2e", 0.1086, 0.25, 0.9591], ["S", "2e", 0.4107, 0.25, 0.557], ["S", "2e", 0.5815, 0.25, 0.9187], ["S", "2e", 0.7469, 0.25, 0.2608], ["S", "2e", 0.7554, 0.25, 0.7298]], "relaxed_in": "r²SCAN+rVV10", "before_relaxation": {"source": "a calculated one from the Alexandria database", "space_group": "P2_1/m", "cell": {"a": 11.205, "b": 3.817, "c": 12.225, "beta": 115.05}, "sites": [["In", "2e", 0.0492, 0.25, 0.1923], ["In", "2e", 0.3188, 0.25, 0.8892], ["In", "2e", 0.7773, 0.25, 0.5422], ["Sb", "2e", 0.4859, 0.25, 0.2599], ["S", "2e", 0.0558, 0.25, 0.4048], ["S", "2e", 0.1134, 0.25, 0.9282], ["S", "2e", 0.4147, 0.25, 0.5668], ["S", "2e", 0.5662, 0.25, 0.9197], ["S", "2e", 0.7179, 0.25, 0.2653], ["S", "2e", 0.7708, 0.25, 0.7516]]}}, "values": {"formation_energy_eV_per_atom": -0.632, "energy_above_hull_meV_per_atom": 32, "cohesive_energy_eV_per_atom": 3.55, "band_gap_eV": 1.85, "gap_is_direct": false, "least_direct_gap_eV": 1.87, "density_g_per_cm3": 4.76, "volume_Å3_per_atom": 22.97, "magnetic_order": "none", "formation_energy_with_spin_orbit_eV_per_atom": -0.629, "band_gap_with_spin_orbit_eV": 1.82, "least_direct_gap_with_spin_orbit_eV": 1.84, "dimensions_of_bonding": 3, "is_polar": false, "nearest_neighbours_Å": {"In–S": 2.48, "Sb–S": 2.52}, "neighbours": {"In1": "6 S (4 at 2.50 to 2.60 and 2 at 3.08 Å)", "In2": "5 S (1 at 2.54, 2 at 2.56 and 2 at 2.64 Å) [InS₅ square pyramid]", "In3": "6 S (4 at 2.48 to 2.55 and 2 at 2.96 Å)", "Sb": "7 S (5 at 2.52 to 2.82 and 2 at 3.23 Å)", "S1, S2 and S5": "3 In at 2.48 to 2.60 Å", "S3": "3 Sb (1 at 2.52 and 2 at 2.82 Å) and 2 In at 2.96 Å", "S4": "3 In (1 at 2.54 and 2 at 2.64 Å) and 2 Sb at 3.23 Å", "S6": "3 In (1 at 2.55 and 2 at 3.08 Å) and 2 Sb at 2.68 Å"}, "shortest_distances_of_other_pairs_Å": {"In–In": 3.57, "Sb–Sb": 3.86}, "lowest_mixture_of_other_formulas": [{"formula": "In2S3", "space_group": "I4_1/amd", "share_of_atoms": 0.5, "formation_energy_eV_per_atom": -0.772, "structure_is_from": "the Materials Project"}, {"formula": "InSbS3", "space_group": "Pnma", "share_of_atoms": 0.5, "formation_energy_eV_per_atom": -0.557, "structure_is_from": "the Materials Project"}], "energy_above_that_mixture_meV_per_atom": 32}, "notes_on_the_results": {"notes": ["DFT reaches this structure both by itself and after a learned potential has taken the relaxation's first steps. No distortion of lower symmetry was looked for, except any that an order of spins or orbitals brings, so the crystal may be unstable against one.", "The crystal's relaxation moved far from the starting structure.", "Through its 6 S, In1 shares edges with 6 In and 1 Sb, and corners with 2 Sb. Through its 5 S, In2 shares edges with 4 In and 1 Sb, and corners with 2 In (In–S–In 121°) and 4 Sb. Through its 6 S, In3 shares edges with 4 In and 3 Sb, and corners with 2 In (In–S–In 121°) and 2 Sb. Through its 7 S, Sb shares faces with 2 Sb, edges with 5 In and 2 Sb, and corners with 8 In.", "The crystal's strongest bonds, judged by their lengths, formed layers before its relaxation, and now form a three-dimensional network. A bond that joins them, Sb–S, has shortened from 4.15 to 2.52 Å.", "No moments survive from a start with parallel spins.", "The band gap is indirect, from Γ to a point near k = (0.01, 0, 0.24). At their nearest, the two edges' k-points lie 0.16 Å⁻¹ apart. The least direct gap lies at a point near k = (0.01, 0, −0.24). Here k is in the reciprocal axes of the conventional cell."]}, "run_times": {"relaxation_and_ground_state": ["The learned potential PET-MAD, first guess at the structure, which DFT may not use (20 atoms): 14 s on 4 vCPUs (AMD EPYC).", "r²SCAN+rVV10 single point, 3 runs (20 atoms): from 9 s (18 k-points, spin-polarised) to 11 s (84 k-points) on 16 vCPUs (AMD EPYC), summing to 31 s.", "r²SCAN+rVV10 single point (20 atoms, 15 k-points): 10 s on 4 vCPUs (AMD EPYC).", "r²SCAN+rVV10 relaxation, 4 runs (20 atoms): from 6 s (15 k-points, 2 steps) to 28 s (24 k-points, 16 steps) on 16 vCPUs (AMD EPYC), summing to 69 s.", "r²SCAN+rVV10 single point with band energies, 4 runs (20 atoms, 18 k-points): from 10 s (bands at 49 k-points) to 14 s (bands at 72 k-points) on 16 vCPUs (AMD EPYC), summing to 45 s.", "r²SCAN+rVV10+SOC single point with band energies (20 atoms, 15 k-points, bands at 15 k-points): 17 s on 16 vCPUs (AMD EPYC).", "Together these used 45 vCPU-minutes."]}}